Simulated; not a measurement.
{"formula": "Hf4Al3", "space_group": "P6/mmm", "property": "relaxed structure and formation energy", "method": {"name": "r²SCAN", "program": "dft", "known_error": "On alloys and other crystals with few anions or none in our tests, it missed measured formation enthalpies by 0.05 eV per atom and volumes by 1.5% on average."}, "notes": ["A learned potential took the relaxation's first steps, and DFT finished it. No distortion of lower symmetry was looked for, except any that an order of spins or orbitals brings, so the crystal may be unstable against one.", "The values with spin–orbit coupling rest on a further run, with no atom moved. All the others leave it out.", "The hull is built from a list of measured and predicted phases of these elements, in the same method. Most of those were relaxed by a learned potential and then loosely by DFT, which in a few left the potential's cell as it was.", "In our tests the cohesive energies of 22 transition metals missed by 0.4 eV per atom on average, and a compound carries its elements' errors in proportion.", "The states at the Fermi level are averaged over about 0.1 eV.", "A label such as Hf1 counts that element's sites, in the structure's order.", "The formation energy is relative to hcp Hf and fcc Al.", "Our list of phases has no other structure of this formula, so none was compared."], "values": {"formation_energy_eV_per_atom": -0.446, "energy_above_hull_meV_per_atom": 0, "cohesive_energy_eV_per_atom": 5.62, "band_gap_eV": 0.0, "states_at_fermi_level_per_eV_per_atom": 0.33, "unenhanced_sommerfeld_coefficient_mJ_per_K2_per_mol_of_atoms": 0.78, "density_g_per_cm3": 9.89, "volume_Å3_per_atom": 19.06, "magnetic_order": "none", "formation_energy_with_spin_orbit_eV_per_atom": -0.446, "band_gap_with_spin_orbit_eV": 0.0, "states_at_fermi_level_with_spin_orbit_per_eV_per_atom": 0.33, "dimensions_of_bonding": 3, "is_polar": false, "nearest_neighbours_Å": {"Hf–Hf": 2.6, "Al–Al": 2.67}, "neighbours": {"Hf1": "9 Hf (3 at 3.08 and 6 at 3.34 Å) and 6 Al at 3.11 Å", "Hf2": "8 Hf (1 at 2.60, 1 at 2.81 and 6 at 3.34 Å) and 6 Al at 3.02 Å", "Al": "4 Al at 2.67 Å and 8 Hf (4 at 3.02 and 4 at 3.11 Å) [icosahedron]"}, "lowest_mixture_of_other_formulas": [{"formula": "Hf3Al2", "space_group": "P4_2/mnm", "share_of_atoms": 0.794, "formation_energy_eV_per_atom": -0.379, "structure_is_from": "the Materials Project"}, {"formula": "Hf6Al7", "space_group": "R-3m", "share_of_atoms": 0.206, "formation_energy_eV_per_atom": -0.489, "structure_is_from": "Alexandria"}], "energy_above_that_mixture_meV_per_atom": -44}, "measured": ["Measured: density 9.844 g/cm³ (X-ray)."], "structure": {"cell": {"a": 5.339, "c": 5.405}, "sites": [["Hf", "2c", "1/3", "2/3", 0], ["Hf", "2e", 0, 0, 0.2401], ["Al", "3g", 0.5, 0, 0.5]], "relaxed_in": "r²SCAN", "before_relaxation": {"source": "a calculated one from the Materials Project", "space_group": "P6/mmm", "cell": {"a": 5.327, "c": 5.405}, "sites": [["Hf", "2c", "1/3", "2/3", 0], ["Hf", "2e", 0, 0, 0.2403], ["Al", "3g", 0.5, 0, 0.5]]}}, "notes_on_the_results": {"notes": ["The relaxed crystal is itself among the listed phases, one from the Materials Project, and the Materials Project or the COD lists a sample in its space group.", "No lower state came from starting with parallel spins."]}, "run_times": {"relaxation_and_ground_state": ["r²SCAN single point, 5 runs (7 atoms): from 4 s (7×7×7 k-mesh, light settings) to 39 s (7×7×7 k-mesh, spin-polarised, light settings) on 4 vCPUs (AMD EPYC), summing to 84 s.", "r²SCAN relaxation (7 atoms, 7×7×7 k-mesh, 5 steps): 14 s on 4 vCPUs (AMD EPYC).", "r²SCAN single point with band energies (7 atoms, 8×8×8 k-mesh, bands at 133 k-points): 15 s on 4 vCPUs (AMD EPYC).", "r²SCAN single point with density of states (7 atoms, 6×6×6 k-mesh, 12×12×12 k-mesh for the density of states): 11 s on 4 vCPUs (AMD EPYC).", "r²SCAN+SOC single point with density of states (7 atoms, 6×6×6 k-mesh, 12×12×12 k-mesh for the density of states): 59 s on 16 vCPUs (Intel Xeon).", "Together these used 24 vCPU-minutes."]}}